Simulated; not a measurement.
{"formula": "U6Fe16Si7", "space_group": "Fm-3m", "property": "orbital make-up of the electronic states", "method": {"name": "r²SCAN, with Löwdin's projections of the states", "program": "our DFT code", "known_error": "In our tests on 61 crystals, our DFT code and VASP agreed within 0.05 eV on a centre and 1 point on a share nine times in ten, but another choice of orbitals often changes a share by 10 to 60% of itself, and typically moves a centre by 0.1 eV, or by 0.3 for an early metal's d and 0.7 for a metal's p."}, "notes": ["Our DFT code projects the states on free atoms' orbitals, made orthogonal by Löwdin's method, and our own script averages over energy, so counts and shares are approximate.", "A shell's centre is the mean energy of the middle 80% of its filled states, over all its element's atoms, and its marks are the means around their 10% and 90% points. Its count includes its share of the bonds, so a formally empty shell has one too.", "Energies are from the Fermi level, and states are counted down to −12 eV, or −17 for U 6d and Si 3p. A shell may have gaps between its marks, so its centre is a mean and needn't be a level. Weight in a distant band can pull a mark far out, and the centre too.", "In reality the 5f states of U are much changed by spin–orbit coupling and by correlation, which are left out, so their figures are only a rough guide.", "Densities of states are of both spins, and are converged to about 5%, except beside narrow peaks and in dips. Those at the Fermi level are averaged over about 0.1 eV, so beside a steep edge they take in its tail.", "The rest of the states lies in shells that aren't named, such as most elements' outer s, or in no orbital, as between the atoms. Most metals' empty p shells aren't projected on, so their neighbours' counts and shares take in part of that weight.", "The d shell of U is wide enough to take in part of the neighbours' states, so its weight in the filled states and at the Fermi level can be too high.", "The remaining notes are on the crystal's structure and ground state.", "r²SCAN puts the magnetic metals Cr, Fe and Co too low in energy beside many of their compounds, so one that has been made can seem unstable, most of all where that element is among its competing phases.", "A partly filled 5f shell has several states in r²SCAN, and a calculation can end in one that is up to 0.1 eV per atom above the lowest, with another gap and another ranking of the magnetic orders. In our tests, r²SCAN's volumes for metals with moments on uranium ran from 4% too small to 7% too large.", "DFT can miss strong correlation in the 5f bands of uranium, so the real states at the Fermi level may be quite different.", "r²SCAN can give a metal moments that are too large, or that the real one lacks, and can choose the wrong order."], "caution": "The crystal's structure or ground state is in some doubt; see the notes after the results.", "structure": {"cell": {"a": 11.897}, "sites": [["U", "24e", 0.2847, 0, 0], ["Fe", "32f", 0.1225, 0.1225, 0.1225], ["Fe", "32f", 0.3256, 0.3256, 0.3256], ["Si", "4a", 0, 0, 0], ["Si", "24d", 0, 0.25, 0.25]], "relaxed_in": "r²SCAN", "starting_structure": "a calculated one from the Materials Project"}, "values": {"filled_shells": {"U 6d": {"electrons_per_atom": 3.3, "centre_eV": -2.75, "lower_mark_eV": -7.2, "upper_mark_eV": -0.6}, "U 5f": {"electrons_per_atom": 2.9, "centre_eV": -0.9, "lower_mark_eV": -2.7, "upper_mark_eV": -0.2}, "Fe 3d": {"electrons_per_atom": 6.7, "centre_eV": -2.6, "lower_mark_eV": -4.6, "upper_mark_eV": -0.7}, "Si 3p": {"electrons_per_atom": 3.0, "centre_eV": -3.79, "lower_mark_eV": -5.9, "upper_mark_eV": -0.9}}, "states_at_the_fermi_level_per_eV_per_atom": 0.9, "mean_states_per_eV_per_atom_in_ranges_from_the_fermi_level": {"−1.5 to 0 eV": 1.15, "−0.3 to 0 eV": 1.03, "0 to 0.3 eV": 1.0, "0 to 1.5 eV": 1.39}, "shares_at_the_fermi_level_percent": {"Fe 3d": 46, "U 5f": 30, "U 6d": 11, "Si 3p": 7, "the rest": 5}, "states_at_the_fermi_level_per_eV_per_atom_of_its_element": {"U 6d": 0.46, "U 5f": 1.33, "Fe 3d": 0.75, "Si 3p": 0.28}}, "ground_state": {"method": "r²SCAN", "program": "our DFT code", "energy_above_hull_meV_per_atom": 61, "magnetic_order": "ferrimagnetic"}, "notes_on_the_results": {"notes": ["Within 1.5 eV of the Fermi level the density of states, per eV and atom and averaged over about 0.1 eV, is highest (2.43) at +1.45 eV. Within 1.5 eV of the Fermi level it is lowest (0.84) at −0.10 eV.", "The remaining notes are on the crystal's structure and ground state.", "Another structure of this formula, one from the Materials Project in space group Fm-3m too, with much the same sites but 2% smaller in volume, lies 6 meV per atom below the crystal.", "The ground state's moments on uranium are the spins alone, without the orbital moments that spin–orbit coupling brings. The real moments on uranium, and their order, may be quite different, and in many such metals they vanish."]}, "run_times": {"this_property": ["Our DFT code, r²SCAN single point with density of states (29 atoms, 5×5×5 k-mesh, 10×10×10 k-mesh for the density of states, spin-polarised): 2.6 min on 16 vCPUs (AMD EPYC)."]}}